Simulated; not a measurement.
{"formula": "Gd6FeCl10", "space_group": "P-1", "property": "orbital make-up of the electronic states", "method": {"name": "r²SCAN+rVV10, with Löwdin's projections of the states", "program": "our DFT code", "known_error": "In our tests on 61 crystals, our DFT code and VASP agreed within 0.05 eV on a centre and 1 point on a share nine times in ten, but another choice of orbitals often changes a share by 10 to 60% of itself, and typically moves a centre by 0.1 eV, or by 0.3 for an early metal's d and 0.7 for a metal's p."}, "notes": ["Our DFT code projects the states on free atoms' orbitals, made orthogonal by Löwdin's method, and our own script averages over energy, so counts and shares are approximate.", "A shell's centre is the mean energy of the middle 80% of its filled states, over all its element's atoms, and its marks are the means around their 10% and 90% points. Its count includes its share of the bonds, so a formally empty shell has one too.", "r²SCAN puts Gd's filled 4f states about 3 eV too high, and its empty ones too low.", "Energies are from the valence-band top, and states are counted down to −12 eV, or −17 for Gd 5d and Cl 3p. A shell may have gaps between its marks, so its centre is a mean and needn't be a level. Weight in a distant band can pull a mark far out, and the centre too.", "The shares of the highest filled and the lowest empty state are means over any states that are degenerate with them. Those within 0.3 eV can differ, since a flatter band nearby can outweigh that state.", "The rest of the states lies in shells that aren't named, such as most elements' outer s, or in no orbital, as between the atoms. Most metals' empty p shells aren't projected on, so their neighbours' counts and shares take in part of that weight.", "The d shell of Gd is wide enough to take in part of the neighbours' states, so its weight in the filled states can be too high.", "These states are calculated without spin–orbit coupling, which would split Gd 4f.", "The remaining notes are on the crystal's structure and ground state.", "Without a U, the gap in r²SCAN+rVV10 of a compound with moments on an open d shell can be several times too narrow.", "r²SCAN+rVV10 can choose the wrong magnetic order, or give one to a crystal that really has none.", "r²SCAN puts the magnetic metals Cr, Fe and Co too low in energy beside many of their compounds, so this crystal's energy above the hull may be too high."], "values": {"filled_shells": {"Gd 5d": {"electrons_per_atom": 1.8, "centre_eV": -3.28, "lower_mark_eV": -6.5, "upper_mark_eV": -0.6}, "Gd 4f": {"electrons_per_atom": 7.1, "centre_eV": -6.0, "lower_mark_eV": -6.3, "upper_mark_eV": -5.6}, "Fe 3d": {"electrons_per_atom": 6.9, "centre_eV": -1.77, "lower_mark_eV": -2.3, "upper_mark_eV": -1.1}, "Cl 3p": {"electrons_per_atom": 5.4, "centre_eV": -5.69, "lower_mark_eV": -6.7, "upper_mark_eV": -4.7}}, "shares_within_0.3_eV_of_the_valence_band_top_percent": {"Gd 5d": 66, "Gd 4f": 10, "Cl 3p": 4, "the rest": 19}, "shares_within_0.3_eV_of_the_conduction_band_bottom_percent": {"Gd 4f": 45, "Gd 5d": 38, "Cl 3p": 4, "the rest": 12}, "shares_of_the_highest_filled_state_percent": {"Gd 5d": 65, "Gd 4f": 11, "Cl 3p": 5, "the rest": 19}, "shares_of_the_lowest_empty_state_percent": {"Gd 5d": 54, "Gd 4f": 26, "Cl 3p": 4, "the rest": 16}}, "structure": {"cell": {"a": 7.101, "b": 8.722, "c": 8.688, "alpha": 110.16, "beta": 97.35, "gamma": 107.43}, "sites": [["Gd", "2i", 0.0206, 0.6939, 0.8977], ["Gd", "2i", 0.1285, 0.0477, 0.7542], ["Gd", "2i", 0.3866, 0.1567, 0.2036], ["Fe", "1a", 0, 0, 0], ["Cl", "2i", 0.0954, 0.3723, 0.8309], ["Cl", "2i", 0.1857, 0.7294, 0.6334], ["Cl", "2i", 0.2598, 0.0812, 0.4622], ["Cl", "2i", 0.3743, 0.4774, 0.287], ["Cl", "2i", 0.4479, 0.8245, 0.0782]], "relaxed_in": "r²SCAN+rVV10", "starting_structure": "a guess, made by putting other elements into another crystal's structure, and relaxing or resizing it with learned potentials"}, "ground_state": {"method": "r²SCAN+rVV10", "program": "our DFT code", "energy_above_hull_meV_per_atom": 3, "magnetic_order": "antiferromagnetic"}, "run_times": {"this_property": ["Our DFT code, r²SCAN+rVV10 single point with density of states (34 atoms, 36 k-points, 6×6×6 k-mesh for the density of states, spin-polarised): 8.2 min on 16 vCPUs (Intel Xeon)."]}}